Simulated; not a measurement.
{"formula": "La3Ni2Ge3", "space_group": "Cmcm", "property": "optical response and colour of a metal", "method": {"name": "r²SCAN", "program": "dft", "known_error": "In our tests on 21 metals, its reflectance near 633 nm missed the measured one by 4 percentage points in the median, but by 19 to 28 in copper, TiN and AuAl₂, and in an earlier test by 38 in VN."}, "notes": ["The spectrum is that of independent particles, without local fields or spin–orbit coupling. The free electrons' damping isn't calculated, but taken as 0.1 eV. The transitions between bands are smeared by 0.1 eV, and their lifetimes, which would smooth peaks and dips, are left out.", "A reflectance is a flat surface's at normal incidence, and the colour is that of its mirror reflection in daylight. They and ε are means over polarisations. The film is free-standing and has that mean ε, and the sunlight is AM1.5G. The sphere is far smaller than the wavelength, and a value for a range is a mean over photon energy.", "r²SCAN misplaces the f levels of La, so the transitions from or to them are unreliable.", "The lowest plasmon is taken as the first energy at which ε₁ rises through zero with an ε₂ under 2, or under 5 if that zero is sharp. The strongest peak of energy loss can lie far higher. Over 8 eV ε₁ often grazes zero, so the plasmon can be many eV wide, and another zero could have counted. Its energy hasn't been tested against measurement."], "structure": {"cell": {"a": 4.205, "b": 11.079, "c": 15.562}, "sites": [["La", "4c", 0, 0.0752, 0.25], ["La", "8f", 0, 0.358, 0.0936], ["Ni", "8f", 0, 0.3556, 0.6219], ["Ge", "4c", 0, 0.7816, 0.25], ["Ge", "8f", 0, 0.085, 0.054]], "relaxed_in": "r²SCAN", "starting_structure": "a guess, made by putting other elements into another crystal's structure, and relaxing or resizing it with learned potentials"}, "values": {"unscreened_plasma_energy_of_free_electrons_eV": 1.9, "least_unscreened_plasma_energy_over_polarisations_eV": 1.23, "polarisation_of_plasmon_and_onset": "along a", "lowest_plasmon_eV": 13.68, "interband_onset_eV": null, "reflectance_percent": {"450 nm": 44, "550 nm": 45, "633 nm": 44, "650 nm": 45}, "permittivity_at_633_nm": {"ε1": 5.1, "ε2": 15}, "interband_ε2": {"0.5 eV": 38, "0.75 eV": 39, "1 eV": 25, "1.25 eV": 21, "1.5 eV": 19, "2 eV": 15, "3 eV": 13, "5 eV": 9.2}, "colour_CIELAB": {"L*": 73, "a*": -1, "b*": 1, "C*": 1}, "sunlight_absorbed_by_an_opaque_piece_percent": 51, "daylight_through_a_10_nm_film_percent": 29, "width_of_hyperbolic_range_eV": 0.0, "absorption_of_a_small_sphere_in_water_um2_per_um3": {"400 to 700 nm": 15, "700 to 1350 nm": 6.2}, "mean_interband_ε2_from_800_to_2500_nm": 28}, "ground_state": {"method": "r²SCAN", "program": "dft", "energy_above_hull_meV_per_atom": 16, "magnetic_order": "none"}, "notes_on_the_results": {"notes": ["The free electrons' plasma energy is 1.90 eV (2.6 along a, 1.6 along b and 1.2 along c). The plasmon is given for light polarised along a, where the crystal conducts best. That polarisation's ε₁ first rises through zero at 0.51 eV, but with an ε₂ of 38 that is too damped to count as a plasmon. The lowest zero that is sharp, or has little loss, is the plasmon at 13.68 eV.", "For light polarised along a, the ε₂ of the transitions between bands is already over 1 at 0.3 eV, the lowest energy that is looked at, so no onset is given. A clear window, in which it stays under 1 just above the plasmon, is looked for only where the plasmon lies under 5 eV.", "At 633 nm, depending on the polarisation, it reflects 46% along a, 44% along b and 43% along c, a contrast of 3 points.", "The absorption of a small sphere of it in water has no strong, clear peak between 0.5 and 5 eV, but rises to 55 μm² per μm³ by 5 eV. The sphere's plasmon needs ε₁ near −3.5 and a small ε₂.", "From 4.36 eV to 4.81 eV, ε₁ is negative for one polarisation and positive for another, and that is the widest of several such stretches. But to count as hyperbolic it has to be larger in size than ε₂ in both, and no such range is 0.05 eV wide. Within that stretch it comes nearest at 4.61 eV, where ε is 1.2 + 9.2i along a, 0.05 + 10i along b and −1.4 + 11i along c."]}, "run_times": {"this_property": ["r²SCAN single point with independent-particle optics (16 atoms, 160 k-points, 40-point k-mesh for the optics, 306 bands, k·p interpolation between the k-points): 9.6 min on 4 vCPUs (Intel Xeon)."]}}